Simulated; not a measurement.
{"formula": "La2NiPd3Sb4", "space_group": "P-4m2", "property": "Mössbauer parameters", "of": {"nucleus": "121Sb"}, "method": {"name": "r²SCAN", "program": "dft", "known_error": "In our tests its isomer shifts missed 16 measured ones by 0.5 mm/s on average, and its quadrupole couplings missed 83 measured ones of various elements, three of them Sb's, by 10% in the median."}, "notes": ["The parameters are for atoms at rest. Velocities are for the γ ray of 37.13 keV. The coupling is eQVzz, for the ground level's tabulated quadrupole moment Q of −543 mb (Stone, IAEA, INDC(NDS)-0833, 2021). A site's number counts its element's sites in the structure's order.", "The isomer shift is against InSb, from the density at the nucleus by a straight line that is fitted to the measured shifts of 16 sites. In our tests that line put InSb itself at +0.47 mm/s, and not at zero. How well it ranks similar crystals hasn't been tested.", "Spin–orbit coupling is left out, which can move the gradients at and beside Sb. In our tests it moved some heavy elements' by next to nothing, and Bi's in Bi₂Se₃ by over half."], "structure": {"cell": {"a": 4.625, "c": 10.489}, "sites": [["La", "2g", 0, 0.5, 0.2364], ["Ni", "1a", 0, 0, 0], ["Pd", "1b", 0.5, 0.5, 0], ["Pd", "2g", 0, 0.5, 0.6298], ["Sb", "1c", 0.5, 0.5, 0.5], ["Sb", "1d", 0, 0, 0.5], ["Sb", "2g", 0, 0.5, 0.8789]], "relaxed_in": "r²SCAN", "starting_structure": "a calculated one from the Alexandria database"}, "values": {"sites": {"Sb1": {"isomer_shift_mm_per_s": -0.53, "quadrupole_coupling_mm_per_s": 8.57, "Vzz_1e21_V_per_m2": -19.5, "asymmetry": 0, "Vzz_axis": "along c"}, "Sb2": {"isomer_shift_mm_per_s": -0.52, "quadrupole_coupling_mm_per_s": 8.75, "Vzz_1e21_V_per_m2": -20.0, "asymmetry": 0, "Vzz_axis": "along c"}, "Sb3": {"isomer_shift_mm_per_s": 1.96, "quadrupole_coupling_mm_per_s": -0.78, "Vzz_1e21_V_per_m2": 1.77, "asymmetry": 0.49, "Vzz_axis": "along c (towards a neighbouring Pd)"}}, "mean_isomer_shift_mm_per_s": 0.72}, "ground_state": {"method": "r²SCAN", "program": "dft", "energy_above_hull_meV_per_atom": 42, "magnetic_order": "none"}, "notes_on_the_results": {"notes": ["By Löwdin's projections, Sb1's valence shell holds 1.65 s and 3.42 p electrons, of which the p orbital along the axis of Vzz holds 1.29 electrons, and the two across it 1.06 each on average; Sb2's valence shell holds 1.65 s and 3.42 p electrons, of which the p orbital along the axis of Vzz holds 1.30 electrons, and the two across it 1.06 each on average; Sb3's valence shell holds 1.54 s and 3.70 p electrons, of which the p orbital along the axis of Vzz holds 1.21 electrons, and the two across it 1.24 each on average. These counts move charge from anions to cations, so they compare only between sites with like neighbours, and to about 0.03 electron. In our tests such counts followed large changes of a gradient, but not always those of about 10%. In a few test crystals an s electron was worth about −19 mm/s of shift, and a p electron +1."]}, "run_times": {"this_property": ["r²SCAN single point with electric field gradients (10 atoms, 1,800 k-points): 44 s on 16 vCPUs (AMD EPYC).", "r²SCAN single point with electric field gradients (10 atoms, 784 k-points): 1.8 min on 4 vCPUs (AMD EPYC).", "r²SCAN single point (10 atoms, 384 k-points): 54 s on 4 vCPUs (AMD EPYC).", "Together these used 22 vCPU-minutes."]}}